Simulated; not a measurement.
{"formula": "GaSnF5", "space_group": "C2/c", "property": "Seebeck coefficient against doping and temperature", "of": {"carriers": "holes"}, "method": {"name": "Boltzmann equation at a constant relaxation time, on HSE06's bands with spin–orbit coupling, as our own script fitted them to its levels and r²SCAN's", "program": "The DFT code and BoltzTraP2 26.3.1", "known_error": "In our only tests with gaps over 1 eV in r²SCAN, on three oxides and TiCoSb, whose gaps reach 2.2 eV, it fell short of all 14 measured coefficients, typically by a third."}, "notes": ["BoltzTraP2 interpolated the bands from 398 k-points that symmetry leaves distinct, and misses further points near the edges by about 1 meV.", "Each mass is that of one parabolic band with as many holes and the same conductivity or Seebeck coefficient.", "While one sign of carrier conducts, the coefficient depends on how the relaxation time changes with energy, and not on its length. The second set of values has scattering in proportion to the density of states, which in doped crystals missed measurements by more, nearly always falling short, and sometimes had the wrong sign.", "Doping only moves the Fermi level in the static crystal's bands, which is crude at 10²¹ per cm³. Phonon drag and polarons are left out, and whether the crystal can be so doped or so heated isn't calculated.", "The remaining notes are on the crystal's structure and ground state.", "The gap of a halide in r²SCAN is typically 25 to 35% too narrow, by our tests."], "caution": "Some of these results are doubtful; see the notes after them.", "values": {"net_doping_per_cm3": [1e+18, 1e+19, 1e+20, 1e+21], "seebeck_coefficient_microvolt_per_K": {"300 K": [768, 570, 371, 168], "600 K": [806, 607, 408, 207], "900 K": [825, 627, 428, 226]}, "seebeck_coefficient_with_scattering_by_density_of_states_microvolt_per_K": {"300 K": [787, 589, 391, 191], "600 K": [833, 634, 436, 234], "900 K": [850, 652, 453, 251]}, "seebeck_coefficient_by_axis_microvolt_per_K": {"best conducting": {"300 K": [770, 572, 373, 171], "600 K": [807, 608, 409, 207], "900 K": [823, 624, 426, 223]}, "second": {"300 K": [736, 538, 339, 132], "600 K": [777, 579, 381, 181], "900 K": [834, 636, 438, 246]}, "third": {"300 K": [753, 555, 356, 148], "600 K": [827, 629, 431, 240], "900 K": [911, 713, 516, 325]}}, "conductivity_over_relaxation_time_1e18_per_ohm_m_s": {"300 K": [0.0068, 0.068, 0.68, 6.6], "600 K": [0.0062, 0.062, 0.62, 6.1], "900 K": [0.0058, 0.058, 0.57, 5.6]}, "conductivity_over_relaxation_time_by_axis_1e18_per_ohm_m_s": {"best conducting": {"300 K": [0.019, 0.19, 1.9, 19], "600 K": [0.018, 0.18, 1.8, 17], "900 K": [0.016, 0.16, 1.6, 16]}, "second": {"300 K": [0.0011, 0.011, 0.11, 0.99], "600 K": [0.0008, 0.0079, 0.079, 0.71], "900 K": [0.0007, 0.007, 0.069, 0.66]}, "third": {"300 K": [0.00031, 0.0031, 0.031, 0.29], "600 K": [0.00027, 0.0027, 0.027, 0.27], "900 K": [0.00033, 0.0033, 0.033, 0.34]}}, "fermi_level_below_the_valence_band_top_eV": {"300 K": [-0.18, -0.12, -0.06, 0.01], "600 K": [-0.4, -0.28, -0.16, -0.03], "900 K": [-0.62, -0.44, -0.26, -0.07]}, "conductivity_mass_in_electron_masses": {"300 K": [4.1, 4.1, 4.2, 4.3], "600 K": [4.5, 4.5, 4.5, 4.7], "900 K": [4.9, 4.9, 4.9, 5.0]}, "seebeck_mass_in_electron_masses": {"300 K": [8.4, 8.4, 8.3, 7.3], "600 K": [5.6, 5.6, 5.6, 5.1], "900 K": [4.3, 4.3, 4.3, 4.0]}, "highest_power_factor_over_relaxation_time_1e10_W_per_m_K2_s": {"300 K": 19, "600 K": 26, "900 K": 29}, "doping_at_that_power_factor_per_cm3": {"300 K": 8e+20, "600 K": 1e+21, "900 K": 1e+21}, "seebeck_coefficient_at_that_power_factor_microvolt_per_K": {"300 K": 186, "600 K": 207, "900 K": 226}, "gap_of_these_bands_eV": 4.93}, "structure": {"cell": {"a": 7.309, "b": 7.459, "c": 7.27, "beta": 98.74}, "sites": [["Ga", "4a", 0, 0, 0], ["Sn", "4e", 0, 0.547, 0.25], ["F", "4e", 0, 0.0852, 0.25], ["F", "8f", 0.082, 0.2308, 0.5953], ["F", "8f", 0.2461, 0.0678, 0.0111]], "relaxed_in": "r²SCAN", "starting_structure": "a calculated one from the Alexandria database"}, "ground_state": {"method": "r²SCAN", "program": "dft", "energy_above_hull_meV_per_atom": 20, "magnetic_order": "none"}, "notes_on_the_results": {"notes": ["The bands are r²SCAN's, corrected by a fit to HSE06's own levels at 42 k-points. Near the edges the fit misses a point that is left out of it by about 1 meV, on average.", "The bands have a gap of 4.93 eV, against a gap of 4.21 eV in r²SCAN with spin–orbit coupling.", "Within 0.3 eV of their top, the valence bands have maxima at the zone-boundary point k = (0.5, 0.5, 0) (one valley) and at the zone-boundary point k = (1, 0, −0.5) (one valley, 0.25 eV lower). Here k is in the reciprocal axes of the conventional cell. Valleys with a barrier of under 15 meV between them count as one.", "The values without an axis are for grains of all orientations side by side. In so low a symmetry the axes are the conductivity's principal ones, which are found anew at each doping and temperature. It can conduct under 5% as well along the second and along the third as it does at best, so the coefficient there is of little use.", "The highest power factor is sought among the dopings of 10¹⁷ to 10²¹ per cm³ that give the coefficient the carriers' own sign, and leave the Fermi level within 0.5 eV of the gap. At 600 and 900 K it is still rising at one of those limits.", "The remaining notes are on the crystal's structure and ground state.", "The crystal's relaxation moved far from the starting structure."]}, "run_times": {"this_property": ["r²SCAN+SOC single point with band energies, 8 runs (14 atoms, 50 k-points): from 7 s (bands at 12 k-points) to 43 s (bands at 78 k-points) on 16 vCPUs, summing to 2.5 min.", "Gaussian-process model of a hybrid's correction to the bands, 3 runs: 1 s each on 4 vCPUs (AMD EPYC), summing to 3 s.", "HSE06+SOC single point with band energies, 2 runs (14 atoms, 30 k-points, light settings): 83 s (bands at 18 k-points) and 2.4 min (bands at 12 k-points) on 16 vCPUs.", "BoltzTraP2, band interpolation and Boltzmann transport (14 atoms, 4 bands, 398 irreducible k-points): 6 s on 4 vCPUs (AMD EPYC).", "BoltzTraP2, band interpolation and search for valleys (14 atoms, 4 bands, 398 irreducible k-points): 4 s on 4 vCPUs (AMD EPYC).", "Together these used 1.7 vCPU-hours."]}}